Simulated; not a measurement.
{"formula": "Cu2SeBr3", "space_group": "C2/m", "property": "plasma frequency and Fermi velocity", "method": {"name": "r²SCAN+rVV10", "program": "The DFT code and BoltzTraP2 26.3.1", "known_error": "In our tests on 28 metals, its plasma frequencies missed the measured ones by 13% in the median and were mostly too high, most of all in the magnets Fe and FeSn, at 1.7 and 2.6 times the measured."}, "notes": ["BoltzTraP2 interpolated the bands from 514 irreducible k-points. The sums over the Fermi surface are at 300 K, without spin–orbit coupling. The plasma frequency is Drude's, unscreened. All electrons are taken to have one mean free path λ, which isn't calculated. Correlations that make electrons heavier are left out.", "These are the figures of the magnetic order that is given, and can change much with that order.", "The remaining notes are on the crystal's structure and ground state.", "r²SCAN binds monovalent Cu in halides too weakly against divalent Cu and the metal, by 0.3 to 0.5 eV for each Cu atom in our tests against measurement. So it makes the real CuCl, CuBr and CuI unstable, and halides with less Cu too stable.", "Without a U, r²SCAN+rVV10 can turn an insulating oxide or halide with moments into a metal.", "r²SCAN+rVV10 can give a metal moments that are too large, or that the real one lacks, and can choose the wrong order."], "caution": "Some of these results are doubtful; see the notes after them.", "structure": {"cell": {"a": 13.755, "b": 3.774, "c": 12.564, "beta": 102.98}, "sites": [["Cu", "4i", 0.1425, 0, 0.1148], ["Cu", "4i", 0.2236, 0, 0.4015], ["Se", "4i", 0.4154, 0, 0.9965], ["Br", "4i", 0.0726, 0, 0.2702], ["Br", "4i", 0.1629, 0, 0.5744], ["Br", "4i", 0.3184, 0, 0.1629]], "relaxed_in": "r²SCAN+rVV10", "starting_structure": "a calculated one from the Alexandria database"}, "values": {"plasma_frequency_eV": 1.44, "rms_fermi_velocity_1e5_m_per_s": 2.26, "resistivity_times_mean_free_path_1e-16_ohm_m2": 60.1, "lowest_plasma_frequency_eV": 0.51, "highest_plasma_frequency_eV": 2.34, "resistivity_times_mean_free_path_along_best_axis_1e-16_ohm_m2": 23.3, "resistivity_times_mean_free_path_along_worst_axis_1e-16_ohm_m2": 454, "spin_polarisation_of_current_percent": -30}, "ground_state": {"method": "r²SCAN+rVV10", "program": "dft", "energy_above_hull_meV_per_atom": 90, "magnetic_order": "ferromagnetic", "kind_of_order_is_decided_in_this_method": false}, "notes_on_the_results": {"notes": ["The plasma frequency is 2.34 eV along b, 0.68 at 2° from [101] and 0.51 at 8° from [10−1], with a root mean square of 1.44.", "The resistivity times λ is 23.3 × 10⁻¹⁶ Ω m² along b, 206 at 14° from [101] and 454 at 9° from [10−1], with a harmonic mean of 60.1.", "The mean plasma frequency is 0.85 eV for the majority spin and 1.16 eV for the minority spin, which add in squares. In these sums the two spins have 0.07 and 0.34 states per eV and atom, with root-mean-square velocities of 3.22 and 2.00 × 10⁵ m/s. With one relaxation time, the current's spin polarisation is 30%, in favour of the minority spin.", "Its free electrons move almost only along one direction. Such a metal often opens a gap by a Peierls distortion, which needs a larger cell or less symmetry than the relaxation allows.", "The remaining notes are on the crystal's structure and ground state.", "The crystal's relaxation moved far from the starting structure.", "The magnetic order is undecided, since the lowest states are too close to rank with confidence."]}, "run_times": {"this_property": ["r²SCAN+rVV10 single point with band energies, 6 runs (12 atoms, 392 k-points, spin-polarised): from 56 s (bands at 257 k-points) to 78 s (bands at 69 k-points) on 16 vCPUs (Intel Xeon), summing to 6.7 min.", "BoltzTraP2, band interpolation and Boltzmann transport, 3 runs (12 atoms, 15 bands): from 3 s (69 irreducible k-points) to 4 s (514 irreducible k-points) on 4 vCPUs (AMD EPYC), summing to 10 s.", "Together these used 1.8 vCPU-hours."]}}